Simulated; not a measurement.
{"formula": "CsInP2O7", "space_group": "P2_1/c", "property": "band gap under pressure", "method": {"name": "r²SCAN, from cells of slightly less and more volume with the shape and atoms relaxed, at 0 K", "program": "dft", "known_error": "In our tests of r²SCAN on nine mostly stiff crystals without moments, the gap's dE/d ln V was on average 1.0 eV from the measured one and its dE/dP 7 meV per GPa, though a soft crystal's error per GPa can be many times that."}, "notes": ["The remaining notes are on the crystal's structure and ground state.", "The gap in r²SCAN is typically 20 to 30% too narrow, by our tests."], "caution": "Some of these results are doubtful; see the notes after them.", "values": {"gap_slope_with_pressure_meV_per_GPa": 92.8, "gap_slope_with_log_volume_eV": -5.12, "least_direct_gap_slope_with_log_volume_eV": null, "hydrostatic_bulk_modulus_GPa": 55.1}, "structure": {"cell": {"a": 7.756, "b": 10.424, "c": 8.648, "beta": 104.6}, "sites": [["Cs", "4e", 0.1944, 0.1968, 0.0443], ["In", "4e", 0.2382, 0.6012, 0.2577], ["P", "4e", 0.1327, 0.593, 0.8299], ["P", "4e", 0.4274, 0.6291, 0.6834], ["O", "4e", 0.0021, 0.0028, 0.2303], ["O", "4e", 0.0852, 0.7283, 0.7657], ["O", "4e", 0.1512, 0.5811, 0.006], ["O", "4e", 0.3193, 0.6009, 0.5156], ["O", "4e", 0.3249, 0.5575, 0.8007], ["O", "4e", 0.3861, 0.0724, 0.7741], ["O", "4e", 0.4419, 0.7291, 0.2272]], "relaxed_in": "r²SCAN", "starting_structure": "a measured one from the Crystallography Open Database"}, "ground_state": {"method": "r²SCAN", "program": "dft", "energy_above_hull_meV_per_atom": 0, "band_gap_eV": 4.84, "magnetic_order": "none"}, "notes_on_the_results": {"notes": ["With 2% less and more volume (steps of 0.02 in ln V), and the shape and atoms relaxed, the pressure changes by +1.13 and −1.08 GPa, which is a bulk modulus of 55.1 GPa. Each 1% of volume changes a by 0.42%, b by 0.36% and c by 0.24%, and the angles too.", "The r²SCAN gap changes by +98 meV when squeezed and by −107 meV when stretched, so dE/d ln V is −5.12 eV and dE/dP is 92.8 meV per GPa.", "The least direct gap changes by +114 meV when squeezed and by −128 meV when stretched. Those make no single slope. The squeezed side alone gives a dE/d ln V of −5.68 eV and the stretched side −6.38, and neither counts as a result.", "Its elastic constants didn't settle whether the structure is mechanically stable, and these results are for it with its symmetry kept."]}, "run_times": {"this_property": ["r²SCAN relaxation in a fixed cell, 9 runs (44 atoms, 60 k-points): from 29 s (4 steps) to 94 s (6 steps) on 16 vCPUs, summing to 9.3 min.", "r²SCAN single point with band energies, 3 runs (44 atoms, 16 k-points, bands at 57 k-points): 17 to 53 s each on 16 vCPUs, summing to 96 s.", "Together these used 2.9 vCPU-hours."]}}